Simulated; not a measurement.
{"formula": "LaZn7Al5", "space_group": "Imm2", "property": "orbital make-up of the electronic states", "method": {"name": "r²SCAN, with Löwdin's projections of the states", "program": "our DFT code", "known_error": "In our tests on 61 crystals, our DFT code and VASP agreed within 0.05 eV on a centre and 1 point on a share nine times in ten, but another choice of orbitals often changes a share by 10 to 60% of itself, and typically moves a centre by 0.1 eV, or by 0.3 for an early metal's d and 0.7 for a metal's p."}, "notes": ["Our DFT code projects the states on free atoms' orbitals, made orthogonal by Löwdin's method, and our own script averages over energy, so counts and shares are approximate.", "A shell's centre is the mean energy of the middle 80% of its filled states, over all its element's atoms, and its marks are the means around their 10% and 90% points. Its count includes its share of the bonds, so a formally empty shell has one too.", "In our tests against measurement (in arXiv:1505.05245 and arXiv:2007.11150), r²SCAN put the d states of Zn and Cd 1.6 to 3.2 eV too high.", "Energies are from the Fermi level, and states are counted down to −12 eV, or −17 for La 5d, Zn 3d and Al 3p. A shell may have gaps between its marks, so its centre is a mean and needn't be a level. Weight in a distant band can pull a mark far out, and the centre too.", "Densities of states are of both spins, and are converged to about 5%, except beside narrow peaks and in dips. Those at the Fermi level are averaged over about 0.1 eV, so beside a steep edge they take in its tail.", "The d shell of La is wide enough to take in part of the neighbours' states, so its weight in the filled states and at the Fermi level can be too high.", "The f shell of La is empty in the free atom, so its count is mixed in from other states, and its weight in the filled states and at the Fermi level depends much on the projection."], "caution": "Some of these results are doubtful; see the notes after them.", "values": {"filled_shells": {"La 5d": {"electrons_per_atom": 2.9, "centre_eV": -2.62, "lower_mark_eV": -6.9, "upper_mark_eV": -0.6}, "La 4f": {"electrons_per_atom": 0.2, "centre_eV": -1.23, "lower_mark_eV": -5.0, "upper_mark_eV": -0.1}, "Zn 3d": {"electrons_per_atom": 9.9, "centre_eV": -7.93, "lower_mark_eV": -8.4, "upper_mark_eV": -7.5}, "Al 3p": {"electrons_per_atom": 2.8, "centre_eV": -4.18, "lower_mark_eV": -8.4, "upper_mark_eV": -1.1}}, "states_at_the_fermi_level_per_eV_per_atom": 0.33, "mean_states_per_eV_per_atom_in_ranges_from_the_fermi_level": {"−1.5 to 0 eV": 0.28, "−0.3 to 0 eV": 0.31, "0 to 0.3 eV": 0.32, "0 to 1.5 eV": 0.37}, "shares_at_the_fermi_level_percent": {"Al 3p": 28, "La 5d": 11, "La 4f": 5, "Zn 3d": 2, "the rest": 54}, "states_at_the_fermi_level_per_eV_per_atom_of_its_element": {"La 5d": 0.46, "La 4f": 0.22, "Zn 3d": 0.012, "Al 3p": 0.24}}, "structure": {"cell": {"a": 5.575, "b": 8.909, "c": 8.814}, "sites": [["La", "2a", 0, 0, 0], ["Zn", "2a", 0, 0, 0.3532], ["Zn", "2a", 0, 0, 0.6401], ["Zn", "2b", 0, 0.5, 0.2815], ["Zn", "4d", 0, 0.2791, 0.4979], ["Zn", "4d", 0, 0.3572, 0.9954], ["Al", "2b", 0, 0.5, 0.7211], ["Al", "8e", 0.2479, 0.2548, 0.2464]], "relaxed_in": "r²SCAN", "starting_structure": "a calculated one from the Alexandria database"}, "ground_state": {"method": "r²SCAN", "program": "our DFT code", "energy_above_hull_meV_per_atom": 66, "magnetic_order": "none"}, "notes_on_the_results": {"notes": ["Within 1.5 eV of the Fermi level the density of states, per eV and atom and averaged over about 0.1 eV, is highest (0.42) at +0.80 eV. Within 1.5 eV of the Fermi level it is lowest (0.20) at −1.20 eV.", "The rest of the states lies in shells that aren't named, such as most elements' outer s, or in no orbital, as between the atoms. At the Fermi level it is so large that the named shells are a poor description. Most metals' empty p shells aren't projected on, so their neighbours' counts and shares take in part of that weight."]}, "run_times": {"this_property": ["Our DFT code, r²SCAN single point with density of states (13 atoms, 8×8×8 k-mesh, 14×14×14 k-mesh for the density of states): 87 s on 16 vCPUs (AMD EPYC)."]}}